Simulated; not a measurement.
{"formula": "CdThMo3O12", "space_group": "P6_3/m", "property": "effective masses", "method": {"name": "r²SCAN without spin–orbit coupling or phonons, as the bare bands' conductivity masses, averaged over each edge's carriers at 300 K", "program": "The DFT code and BoltzTraP2 26.3.1"}, "notes": ["A carrier's mass is the harmonic mean over directions.", "The distance to the next band is the least at one k-point, among the states within 0.1 eV of the edge.", "In reality an actinide's 5f bands are much changed by spin–orbit coupling and by correlation, which are left out, so the figures for any edge that is made of them are only a rough guide.", "Coordinates of k are in the reciprocal axes of the conventional cell.", "The remaining notes are on the crystal's structure and ground state.", "In a wide-gap oxide of Ti, V, Nb, Ta, Mo or W, the gap in r²SCAN is typically 0 to 15% below the measured edge of absorption, by our tests."], "caution": "Some of these results are doubtful; see the notes after them.", "structure": {"cell": {"a": 9.832, "c": 6.359}, "sites": [["Cd", "2b", 0, 0, 0], ["Th", "2c", "1/3", "2/3", 0.25], ["Mo", "6h", 0.3879, 0.0973, 0.25], ["O", "6h", 0.0487, 0.4887, 0.25], ["O", "6h", 0.1783, 0.0176, 0.25], ["O", "12i", 0.2152, 0.7478, 0.5255]], "relaxed_in": "r²SCAN", "starting_structure": "a measured one from the Crystallography Open Database"}, "values": {"electron_mass_mₑ": 5.3, "electron_masses_by_direction_mₑ": {"in the ab plane": 22, "along c": 2.1}, "electron_density_of_states_mass_mₑ": 9.8, "effective_density_of_conduction_states_at_300_K_per_cm3": 7.7e+20, "conduction_bottom_at": "near k = (0.33, 0.34, 0.28)", "distance_to_the_next_conduction_band_eV": 0.0, "hole_mass_mₑ": 15, "hole_masses_by_direction_mₑ": {"in the ab plane": 32, "along c": 7.4}, "hole_density_of_states_mass_mₑ": 16, "effective_density_of_valence_states_at_300_K_per_cm3": 1.7e+21, "valence_top_at": "M", "distance_to_the_next_valence_band_eV": 0.0}, "ground_state": {"method": "r²SCAN", "program": "dft", "energy_above_hull_meV_per_atom": 0, "magnetic_order": "none"}, "notes_on_the_results": {"notes": ["HSE06 puts the valence top at Γ, so the holes' masses may differ from these."], "on_the_method": {"known_error": "We have no test on bands as narrow as its electrons' and holes', whose masses depend strongly on the functional, and whose real carriers often hop as small polarons."}}, "run_times": {"this_property": ["r²SCAN single point with band energies, 6 runs (34 atoms, 36 k-points): from 14 s (bands at 20 k-points) to 71 s (bands at 320 k-points) on 16 vCPUs (AMD EPYC), summing to 4.5 min.", "r²SCAN single point with band energies (34 atoms, 36 k-points, bands at 1 k-point): 23 s on 4 vCPUs (AMD EPYC).", "BoltzTraP2, band interpolation and Boltzmann transport (34 atoms, 24 bands, 463 irreducible k-points): 21 s on 4 vCPUs (AMD EPYC).", "Together these used 76 vCPU-minutes."]}}